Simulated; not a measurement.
{"material": "amorphous Be₁O₀.₆₁N₀.₂₆ on InGaSb₂", "family": "amorphous insulators on silicon, germanium and other cubic channels", "design": {"channel": "InGaSb2", "host": "Be", "guest": null, "share": 0.3, "nitrogen": 0.3}, "what": "one periodic stack of amorphous Be₁O₀.₆₁N₀.₂₆ and InGaSb₂(001), with two interfaces", "formula": "Be129Ga24In24N36O87Sb40", "method": "A stack is periodic, with two abrupt interfaces on InGaSb₂(001), and has no native oxide, interlayer, hydrogen or fixed charge. Both of the channel's faces end in Ga and In. The insulator has just enough extra anions to take the electrons of the faces' cut bonds. The channel is an unstrained, ordered cell of eight atoms, and not a random alloy. The insulator was melted and quenched between the faces by the learned potential PET-MAD, with every mass set to 25 u, under restraints that keep the channel whole, its back bonds free of anions, the anions apart and the film unpolarised. Then r²SCAN relaxed it for up to about eight steps at one k-point, with the channel's inner planes held, and lined up the two sides by the potentials at their atoms. The insulator's edges are medians over 6 cells of the glass alone, which PET-MAD quenched and r²SCAN relaxed. They are from PBE0 with 1/ε∞ of exact exchange, in one snapshot of PET-MAD's zero-point and 300 K vibrations. The channel's edges are HSE06's at r²SCAN's lattice, with the valence edge raised as spin–orbit coupling raises r²SCAN's. The code is our DFT code, but for the channel's lattice and spin–orbit shift and the glass's ε∞, which are VASP's.", "check_against_measurements": {"summary": "This method failed its check, against internal photoemission from one group on 12 channels and photoemission from seven groups on silicon. Between channels, a change in the insulator's conduction edge over the channel's valence edge was 0.68 eV off (root mean square), where 0.5 was allowed and predicting no change gives 0.70. A change of insulator was 0.69 eV off for electrons, against 0.64, and 0.87 for holes, against 0.92. Without silica, both were about twice as far off as predicting no change. Against internal photoemission, the conduction edges of insulators other than silica lay 0.5 eV too low on silicon, on average, and 0.5 eV too high on germanium. Barriers for holes were 0.7 eV too high on average, and Al₂O₃'s and HfO₂'s on silicon 0.9 to 2.3 eV too high. Nine of the alloy channels weren't compared, SiGe among them. The channel's gap, which the barrier for electrons subtracts, is unchecked, as are the density, the permittivity and the bonds.", "properties": {}}, "caveats": ["The potential feels no long-range field, and it sets where the ions near the interface end up, and so the interface's dipole. Melting eight pairs again in r²SCAN moved their mean barriers by up to 0.7 eV, and the standard errors leave that out.", "A stack has a gap if r²SCAN gives it over 0.3 eV at its one k-point. The others are averaged in, and the mean is unsound if they are the majority.", "By our own rule, a cell is partly crystallised if its cations' strongest Bragg peak is over half a perfect crystal's. Glassy ones have 0.15 to 0.4 of it, and some lie between.", "The hybrid's gaps of these glasses can miss those of real films by about 2 eV either way. Silica's is 9.9 eV against a measured 8.9 (Afanas'ev and Stesmans, 2000)."], "caution": "Some of these results are doubtful; see the notes after them.", "this_stack": {"electron_barrier_ev": 3.829, "hole_barrier_ev": 2.636, "r2scan_gap_at_one_k_point_ev": 0.196}, "mean_of_all_stacks": {"electron_barrier_ev": 3.756, "hole_barrier_ev": 2.709, "percent_with_a_gap": 90.0}, "partly_crystallised": false, "strongest_bragg_peak_of_the_cations": 0.112, "mean_atom_of_the_channel_faces": {"bonds_to_insulator_anions": 1.812, "bonds_to_insulator_cations": 0.312, "bonds_along_the_face": 0.125, "share_with_under_four_bonds": 0.062}, "largest_force_left_ev_angstrom": 0.052, "quench_ps": 15.0, "structure_from_learned_potential": {"lattice_angstrom": [[12.697, 0.0, 0.0], [0.0, 12.697, 0.0], [0.0, 0.0, 31.268]], "sites_fractional": [["Ga", 0.0302, 0.0335, 0.4997], ["In", 0.3057, 0.281, 0.4936], ["Ga", 0.0348, 0.5306, 0.5037], ["In", 0.1896, 0.6959, 0.5123], ["Ga", 0.5342, 0.035, 0.5082], ["In", 0.7443, 0.2914, 0.5031], ["Ga", 0.4791, 0.5024, 0.5114], ["In", 0.6983, 0.6768, 0.5219], ["Sb", 0.1259, 0.3794, 0.4539], ["Sb", 0.3999, 0.1178, 0.4518], ["Sb", 0.1182, 0.8716, 0.4578], ["Sb", 0.3776, 0.6422, 0.4609], ["Sb", 0.601, 0.3917, 0.4521], ["Sb", 0.8863, 0.1449, 0.4558], ["Sb", 0.622, 0.8637, 0.4662], ["Sb", 0.8771, 0.6303, 0.462], ["Ga", 0.0072, 0.2577, 0.4049], ["In", 0.2486, 0.9964, 0.4065], ["Ga", 0.9951, 0.7541, 0.4077], ["In", 0.2585, 0.5094, 0.4072], ["Ga", 0.5053, 0.2515, 0.4036], ["In", 0.7523, 0.9973, 0.4112], ["Ga", 0.5011, 0.757, 0.4095], ["In", 0.7545, 0.5048, 0.4067], ["Sb", 0.1164, 0.125, 0.3553], ["Sb", 0.3836, 0.375, 0.3553], ["Sb", 0.1164, 0.625, 0.3553], ["Sb", 0.3836, 0.875, 0.3553], ["Sb", 0.6164, 0.125, 0.3553], ["Sb", 0.8836, 0.375, 0.3553], ["Sb", 0.6164, 0.625, 0.3553], ["Sb", 0.8836, 0.875, 0.3553], ["Ga", 0.0, 0.0, 0.3046], ["In", 0.25, 0.25, 0.3046], ["Ga", 0.0, 0.5, 0.3046], ["In", 0.25, 0.75, 0.3046], ["Ga", 0.5, 0.0, 0.3046], ["In", 0.75, 0.25, 0.3046], ["Ga", 0.5, 0.5, 0.3046], ["In", 0.75, 0.75, 0.3046], ["Sb", 0.1164, 0.375, 0.2538], ["Sb", 0.3836, 0.125, 0.2538], ["Sb", 0.1164, 0.875, 0.2538], ["Sb", 0.3836, 0.625, 0.2538], ["Sb", 0.6164, 0.375, 0.2538], ["Sb", 0.8836, 0.125, 0.2538], ["Sb", 0.6164, 0.875, 0.2538], ["Sb", 0.8836, 0.625, 0.2538], ["Ga", 0.0, 0.25, 0.203], ["In", 0.25, 0.0, 0.203], ["Ga", 0.0, 0.75, 0.203], ["In", 0.25, 0.5, 0.203], ["Ga", 0.5, 0.25, 0.203], ["In", 0.75, 0.0, 0.203], ["Ga", 0.5, 0.75, 0.203], ["In", 0.75, 0.5, 0.203], ["Sb", 0.1164, 0.125, 0.1523], ["Sb", 0.3836, 0.375, 0.1523], ["Sb", 0.1164, 0.625, 0.1523], ["Sb", 0.3836, 0.875, 0.1523], ["Sb", 0.6164, 0.125, 0.1523], ["Sb", 0.8836, 0.375, 0.1523], ["Sb", 0.6164, 0.625, 0.1523], ["Sb", 0.8836, 0.875, 0.1523], ["Ga", 0.0026, 0.9931, 0.1026], ["In", 0.255, 0.2461, 0.102], ["Ga", 0.9986, 0.4998, 0.0994], ["In", 0.257, 0.7425, 0.1018], ["Ga", 0.5055, 0.9974, 0.1039], ["In", 0.7591, 0.2398, 0.102], ["Ga", 0.4917, 0.511, 0.1058], ["In", 0.7627, 0.7395, 0.0967], ["Sb", 0.1209, 0.3687, 0.0504], ["Sb", 0.3951, 0.1226, 0.0541], ["Sb", 0.1313, 0.8722, 0.0507], ["Sb", 0.3762, 0.6103, 0.048], ["Sb", 0.625, 0.3916, 0.0658], ["Sb", 0.8736, 0.0945, 0.0511], ["Sb", 0.6209, 0.8792, 0.0508], ["Sb", 0.9047, 0.6167, 0.038], ["Ga", 0.0321, 0.1972, 0.0169], ["In", 0.2585, 0.0102, 0.9997], ["Ga", 0.0833, 0.7155, 0.9972], ["In", 0.2643, 0.4603, 0.9912], ["Ga", 0.4942, 0.285, 0.0182], ["In", 0.7215, 1.0, 0.9844], ["Ga", 0.4693, 0.7749, 0.0109], ["In", 0.7563, 0.4653, 0.9996], ["N", 0.8348, 0.4904, 0.8987], ["Be", 0.3747, 0.5338, 0.605], ["Be", 0.3977, 0.018, 0.5938], ["Be", 0.6029, 0.7138, 0.8621], ["Be", 0.4101, 0.4914, 0.9069], ["Be", 0.244, 0.5876, 0.7675], ["N", 0.0245, 0.0112, 0.6739], ["N", 0.6464, 0.6486, 0.6337], ["Be", 0.093, 0.6808, 0.9214], ["Be", 0.7107, 0.1205, 0.553], ["Be", 0.0303, 0.3764, 0.5782], ["Be", 0.51, 0.3616, 0.6188], ["Be", 0.8762, 0.8122, 0.755], ["Be", 0.8723, 0.8156, 0.5802], ["Be", 0.3557, 0.3778, 0.6629], ["Be", 0.8937, 0.7557, 0.838], ["N", 0.0319, 0.3376, 0.7849], ["Be", 0.8463, 0.2702, 0.7062], ["Be", 0.1403, 0.7495, 0.7363], ["O", 0.8479, 0.7025, 0.6606], ["N", 0.5433, 0.5913, 0.725], ["Be", 0.9909, 0.9319, 0.571], ["O", 0.495, 0.9131, 0.8274], ["O", 0.9846, 0.811, 0.5599], ["O", 0.123, 0.4101, 0.7195], ["O", 0.686, 0.2755, 0.802], ["Be", 0.5676, 0.9059, 0.8737], ["Be", 0.2854, 0.3564, 0.8132], ["Be", 0.2522, 0.9249, 0.7443], ["O", 0.7955, 0.2076, 0.5561], ["O", 0.924, 0.5362, 0.7663], ["O", 0.6428, 0.8653, 0.7744], ["Be", 0.116, 0.019, 0.8741], ["Be", 0.4621, 0.1928, 0.8414], ["Be", 0.6831, 0.9513, 0.8108], ["O", 0.5362, 0.8557, 0.6987], ["O", 0.9442, 0.8084, 0.797], ["O", 0.7643, 0.7628, 0.5746], ["Be", 0.9953, 0.9086, 0.7011], ["N", 0.2647, 0.7197, 0.6634], ["N", 0.9788, 0.2344, 0.7006], ["O", 0.111, 0.1545, 0.8137], ["O", 0.6436, 0.4912, 0.9479], ["N", 0.7132, 0.0747, 0.8031], ["Be", 0.2469, 0.3492, 0.896], ["O", 0.7895, 0.3093, 0.979], ["Be", 0.5907, 0.0967, 0.9085], ["O", 0.7603, 0.2533, 0.6565], ["Be", 0.2518, 0.5903, 0.9265], ["O", 0.1903, 0.7948, 0.5666], ["Be", 0.0968, 0.5347, 0.6988], ["N", 0.2786, 0.4638, 0.9225], ["Be", 0.2107, 0.1919, 0.649], ["Be", 0.0268, 0.2718, 0.9261], ["O", 0.654, 0.4914, 0.7988], ["O", 0.1242, 0.6915, 0.8695], ["Be", 0.9489, 0.4847, 0.9224], ["Be", 0.195, 0.4785, 0.6101], ["N", 0.9091, 0.8511, 0.8734], ["O", 0.773, 0.2026, 0.7383], ["Be", 0.3591, 0.2244, 0.7898], ["Be", 0.798, 0.9735, 0.7009], ["O", 0.2173, 0.1889, 0.535], ["Be", 0.0602, 0.59, 0.8683], ["Be", 0.0396, 0.1401, 0.5886], ["Be", 0.6608, 0.2975, 0.6387], ["O", 0.4381, 0.6317, 0.6139], ["Be", 0.2587, 0.6191, 0.6955], ["O", 0.088, 0.9491, 0.8296], ["Be", 0.1436, 0.0039, 0.6602], ["Be", 0.1511, 0.258, 0.5666], ["Be", 0.4399, 0.5196, 0.7172], ["Be", 0.7833, 0.922, 0.8872], ["Be", 0.4162, 0.842, 0.8532], ["Be", 0.2824, 0.7686, 0.9413], ["O", 0.2679, 0.5463, 0.581], ["Be", 0.6089, 0.4941, 0.7511], ["N", 0.8458, 0.0522, 0.8813], ["Be", 0.9054, 0.2204, 0.5744], ["O", 0.0243, 0.7822, 0.943], ["Be", 0.1126, 0.0428, 0.7892], ["Be", 0.9216, 0.3084, 0.8105], ["Be", 0.9968, 0.1581, 0.7891], ["Be", 0.7831, 0.1935, 0.7877], ["Be", 0.1316, 0.4232, 0.8268], ["O", 0.4059, 0.8398, 0.6334], ["Be", 0.3145, 0.5433, 0.8243], ["Be", 0.2606, 0.9271, 0.884], ["O", 0.0247, 0.0711, 0.7566], ["O", 0.8818, 0.8991, 0.7206], ["O", 0.3086, 0.6819, 0.8989], ["O", 0.5861, 0.2961, 0.9711], ["O", 0.0805, 0.8194, 0.7057], ["O", 0.0171, 0.2586, 0.5572], ["Be", 0.6922, 0.2405, 0.9665], ["O", 0.2168, 0.8693, 0.925], ["Be", 0.6242, 0.6086, 0.6834], ["O", 0.1935, 0.9002, 0.6391], ["Be", 0.4349, 0.9558, 0.9408], ["N", 0.7965, 0.7109, 0.754], ["Be", 0.6802, 0.7612, 0.613], ["O", 0.5804, 0.1756, 0.7437], ["N", 0.5857, 0.5609, 0.5513], ["N", 0.2918, 0.8441, 0.8434], ["N", 0.2348, 0.472, 0.7948], ["O", 0.6376, 0.1353, 0.515], ["Be", 0.5991, 0.9619, 0.5893], ["O", 0.4982, 0.9979, 0.5649], ["O", 0.973, 0.1935, 0.9601], ["Be", 0.995, 0.463, 0.7903], ["Be", 0.9367, 0.4741, 0.6433], ["O", 0.3525, 0.0447, 0.9457], ["O", 0.3948, 0.1546, 0.7091], ["Be", 0.7842, 0.987, 0.6128], ["Be", 0.4287, 0.6726, 0.8965], ["Be", 0.561, 0.3981, 0.9452], ["Be", 0.6447, 0.1713, 0.8262], ["Be", 0.4806, 0.1128, 0.7419], ["N", 0.0637, 0.032, 0.5573], ["O", 0.3286, 0.9267, 0.7056], ["O", 0.6177, 0.7252, 0.9523], ["O", 0.2864, 0.6577, 0.8106], ["O", 0.8472, 0.3935, 0.7138], ["O", 0.5339, 0.9827, 0.9119], ["Be", 0.2272, 0.8978, 0.5887], ["O", 0.3472, 0.5955, 0.7323], ["O", 0.8403, 0.2532, 0.9002], ["O", 0.1526, 0.1742, 0.6065], ["Be", 0.8049, 0.6675, 0.705], ["Be", 0.199, 0.0857, 0.5634], ["Be", 0.8064, 0.3667, 0.8795], ["O", 0.0409, 0.2048, 0.8864], ["O", 0.7408, 0.5603, 0.6947], ["Be", 0.7942, 0.618, 0.8894], ["Be", 0.6625, 0.4588, 0.5683], ["Be", 0.6874, 0.104, 0.7447], ["Be", 0.7736, 0.6065, 0.64], ["N", 0.26, 0.297, 0.6705], ["Be", 0.538, 0.8126, 0.7949], ["Be", 0.4514, 0.6703, 0.7408], ["O", 0.8861, 0.9354, 0.598], ["N", 0.6326, 0.3853, 0.7238], ["Be", 0.6577, 0.2744, 0.749], ["O", 0.8125, 0.0363, 0.6573], ["Be", 0.9139, 0.7803, 0.9178], ["Be", 0.0492, 0.0906, 0.9493], ["O", 0.4082, 0.4219, 0.621], ["Be", 0.1453, 0.2647, 0.7955], ["Be", 0.5951, 0.606, 0.9295], ["Be", 0.3382, 0.0525, 0.6807], ["N", 0.2397, 0.0562, 0.872], ["Be", 0.0778, 0.7629, 0.5857], ["Be", 0.3015, 0.8492, 0.6623], ["Be", 0.3175, 0.7707, 0.794], ["Be", 0.9383, 0.9707, 0.8938], ["O", 0.4095, 0.3085, 0.8239], ["Be", 0.0125, 0.1089, 0.7087], ["O", 0.6144, 0.8653, 0.6185], ["Be", 0.8592, 0.4771, 0.5696], ["Be", 0.8211, 0.1576, 0.6431], ["O", 0.7617, 0.8878, 0.9379], ["Be", 0.6918, 0.7501, 0.7756], ["O", 0.4235, 0.4052, 0.7038], ["N", 0.4027, 0.1147, 0.8083], ["O", 0.7652, 0.4355, 0.5436], ["Be", 0.2705, 0.4441, 0.5531], ["Be", 0.883, 0.2915, 0.9491], ["Be", 0.8587, 0.6269, 0.7838], ["N", 0.5689, 0.1813, 0.8682], ["Be", 0.5313, 0.3481, 0.6997], ["Be", 0.7859, 0.1392, 0.9104], ["N", 0.3677, 0.4111, 0.5251], ["Be", 0.7382, 0.4396, 0.707], ["N", 0.5012, 0.7753, 0.8822], ["Be", 0.9365, 0.0383, 0.6402], ["N", 0.6608, 0.6073, 0.8788], ["N", 0.8932, 0.1855, 0.817], ["O", 0.8621, 0.6354, 0.8371], ["N", 0.0681, 0.7053, 0.6301], ["Be", 0.8187, 0.0832, 0.8325], ["N", 0.9336, 0.159, 0.6182], ["Be", 0.8889, 0.5057, 0.8499], ["Be", 0.5555, 0.6157, 0.6004], ["Be", 0.7302, 0.7691, 0.9411], ["O", 0.4319, 0.7806, 0.7664], ["O", 0.4176, 0.0722, 0.6395], ["Be", 0.988, 0.8799, 0.8316], ["O", 0.5309, 0.2701, 0.6558], ["Be", 0.1394, 0.2083, 0.8584], ["O", 0.3002, 0.2454, 0.9166], ["Be", 0.4405, 0.8878, 0.7263], ["N", 0.1959, 0.5194, 0.6593], ["O", 0.678, 0.3776, 0.8737], ["O", 0.9935, 0.3707, 0.6274], ["N", 0.0466, 0.994, 0.9167], ["O", 0.6853, 0.9003, 0.8571], ["Be", 0.9656, 0.6592, 0.6565], ["Be", 0.3721, 0.7216, 0.6325], ["Be", 0.5186, 0.7858, 0.9341], ["Be", 0.2005, 0.8947, 0.8106], ["Be", 0.582, 0.3017, 0.8844], ["N", 0.4815, 0.3719, 0.905], ["Be", 0.2987, 0.1211, 0.9119], ["Be", 0.2412, 0.7203, 0.8574], ["Be", 0.2953, 0.2385, 0.7151], ["O", 0.6981, 0.0304, 0.5847], ["Be", 0.4648, 0.0079, 0.7986], ["O", 0.8228, 0.7013, 0.925], ["O", 0.609, 0.7039, 0.8106], ["Be", 0.6407, 0.5855, 0.8275], ["O", 0.2166, 0.8178, 0.7668], ["O", 0.0245, 0.5772, 0.915], ["O", 0.8451, 0.3954, 0.8285], ["Be", 0.3869, 0.3189, 0.9365], ["O", 0.1576, 0.6269, 0.7332], ["O", 0.9802, 0.3753, 0.9397], ["Be", 0.1829, 0.3968, 0.6762], ["O", 0.2228, 0.0883, 0.6754], ["O", 0.4035, 0.5086, 0.8528], ["Be", 0.0957, 0.8825, 0.9299], ["O", 0.2328, 0.0028, 0.7827], ["Be", 0.6054, 0.9256, 0.7302], ["Be", 0.2906, 0.0637, 0.8233], ["Be", 0.9785, 0.2595, 0.6494], ["Be", 0.1349, 0.792, 0.6594], ["Be", 0.2119, 0.3932, 0.7545], ["N", 0.6896, 0.1259, 0.9432], ["O", 0.9757, 0.4704, 0.5524], ["N", 0.2585, 0.2749, 0.7654], ["O", 0.4716, 0.5888, 0.9266], ["Be", 0.9206, 0.1778, 0.8707], ["O", 0.2845, 0.0008, 0.5754], ["N", 0.9785, 0.5476, 0.6822], ["Be", 0.6996, 0.4882, 0.8996], ["O", 0.1692, 0.3847, 0.5765], ["N", 0.193, 0.3242, 0.8494], ["O", 0.3902, 0.347, 0.9858], ["N", 0.4138, 0.8303, 0.9606], ["O", 0.8421, 0.5194, 0.6153], ["Be", 0.4434, 0.3961, 0.8556], ["N", 0.1931, 0.6692, 0.961], ["Be", 0.0324, 0.3221, 0.7311], ["Be", 0.4585, 0.169, 0.6635], ["O", 0.6907, 0.0029, 0.7179], ["O", 0.4905, 0.9897, 0.7509], ["Be", 0.521, 0.8519, 0.6504], ["Be", 0.1768, 0.6431, 0.6382], ["Be", 0.9112, 0.4967, 0.719], ["Be", 0.7077, 0.3892, 0.8202], ["O", 0.0302, 0.4996, 0.8371], ["O", 0.6222, 0.3773, 0.6031], ["O", 0.1283, 0.1077, 0.9872]]}, "structure_after_r2scan": {"lattice_angstrom": [[12.697, 0.0, 0.0], [0.0, 12.697, 0.0], [0.0, 0.0, 31.268]], "sites_fractional": [["Ga", 0.0303, 0.0359, 0.502], ["In", 0.2948, 0.2756, 0.4925], ["Ga", 0.0287, 0.5345, 0.507], ["In", 0.1879, 0.6842, 0.5164], ["Ga", 0.527, 0.036, 0.5091], ["In", 0.7392, 0.2893, 0.504], ["Ga", 0.4715, 0.4954, 0.5116], ["In", 0.6879, 0.6728, 0.521], ["Sb", 0.1159, 0.3817, 0.4545], ["Sb", 0.3949, 0.1152, 0.451], ["Sb", 0.1172, 0.8692, 0.4597], ["Sb", 0.3718, 0.6412, 0.4603], ["Sb", 0.5976, 0.3898, 0.4516], ["Sb", 0.885, 0.1444, 0.4564], ["Sb", 0.6179, 0.8636, 0.4668], ["Sb", 0.8712, 0.6298, 0.4627], ["Ga", 0.0049, 0.2549, 0.4048], ["In", 0.2442, 0.9917, 0.4067], ["Ga", 0.9937, 0.7524, 0.409], ["In", 0.2545, 0.5057, 0.4076], ["Ga", 0.5019, 0.2493, 0.404], ["In", 0.7507, 0.9957, 0.4125], ["Ga", 0.5008, 0.7563, 0.4096], ["In", 0.7534, 0.5032, 0.4071], ["Sb", 0.1164, 0.125, 0.3553], ["Sb", 0.3836, 0.375, 0.3553], ["Sb", 0.1164, 0.625, 0.3553], ["Sb", 0.3836, 0.875, 0.3553], ["Sb", 0.6164, 0.125, 0.3553], ["Sb", 0.8836, 0.375, 0.3553], ["Sb", 0.6164, 0.625, 0.3553], ["Sb", 0.8836, 0.875, 0.3553], ["Ga", 0.0, 0.0, 0.3046], ["In", 0.25, 0.25, 0.3046], ["Ga", 0.0, 0.5, 0.3046], ["In", 0.25, 0.75, 0.3046], ["Ga", 0.5, 0.0, 0.3046], ["In", 0.75, 0.25, 0.3046], ["Ga", 0.5, 0.5, 0.3046], ["In", 0.75, 0.75, 0.3046], ["Sb", 0.1164, 0.375, 0.2538], ["Sb", 0.3836, 0.125, 0.2538], ["Sb", 0.1164, 0.875, 0.2538], ["Sb", 0.3836, 0.625, 0.2538], ["Sb", 0.6164, 0.375, 0.2538], ["Sb", 0.8836, 0.125, 0.2538], ["Sb", 0.6164, 0.875, 0.2538], ["Sb", 0.8836, 0.625, 0.2538], ["Ga", 0.0, 0.25, 0.203], ["In", 0.25, 0.0, 0.203], ["Ga", 0.0, 0.75, 0.203], ["In", 0.25, 0.5, 0.203], ["Ga", 0.5, 0.25, 0.203], ["In", 0.75, 0.0, 0.203], ["Ga", 0.5, 0.75, 0.203], ["In", 0.75, 0.5, 0.203], ["Sb", 0.1164, 0.125, 0.1523], ["Sb", 0.3836, 0.375, 0.1523], ["Sb", 0.1164, 0.625, 0.1523], ["Sb", 0.3836, 0.875, 0.1523], ["Sb", 0.6164, 0.125, 0.1523], ["Sb", 0.8836, 0.375, 0.1523], ["Sb", 0.6164, 0.625, 0.1523], ["Sb", 0.8836, 0.875, 0.1523], ["Ga", 0.0012, 0.9926, 0.1017], ["In", 0.2528, 0.2481, 0.1015], ["Ga", 0.998, 0.4991, 0.0989], ["In", 0.2548, 0.7441, 0.1009], ["Ga", 0.5048, 0.9975, 0.1037], ["In", 0.7576, 0.241, 0.1021], ["Ga", 0.4911, 0.5116, 0.1053], ["In", 0.7605, 0.7417, 0.096], ["Sb", 0.1168, 0.3681, 0.0491], ["Sb", 0.3927, 0.1215, 0.0536], ["Sb", 0.1278, 0.874, 0.0494], ["Sb", 0.3736, 0.6088, 0.0469], ["Sb", 0.6213, 0.3907, 0.0645], ["Sb", 0.8676, 0.0931, 0.0505], ["Sb", 0.6165, 0.8788, 0.0496], ["Sb", 0.898, 0.6153, 0.0378], ["Ga", 0.0242, 0.1984, 0.0163], ["In", 0.2517, 0.0142, 0.9992], ["Ga", 0.0722, 0.7173, 0.9968], ["In", 0.2595, 0.461, 0.9907], ["Ga", 0.4876, 0.285, 0.0174], ["In", 0.7145, 0.0007, 0.9834], ["Ga", 0.4632, 0.7746, 0.0099], ["In", 0.7484, 0.4676, 0.9976], ["N", 0.8248, 0.4914, 0.8986], ["Be", 0.3595, 0.5377, 0.6038], ["Be", 0.3885, 0.0145, 0.5941], ["Be", 0.5912, 0.7129, 0.8612], ["Be", 0.4002, 0.493, 0.9063], ["Be", 0.2346, 0.5875, 0.7669], ["N", 0.0165, 0.0119, 0.6756], ["N", 0.6347, 0.6431, 0.6331], ["Be", 0.0829, 0.683, 0.9212], ["Be", 0.7027, 0.1185, 0.5532], ["Be", 0.0209, 0.3745, 0.5792], ["Be", 0.4904, 0.3617, 0.6149], ["Be", 0.8651, 0.8113, 0.7542], ["Be", 0.8604, 0.8102, 0.577], ["Be", 0.3435, 0.3806, 0.6619], ["Be", 0.8821, 0.7576, 0.837], ["N", 0.026, 0.3445, 0.786], ["Be", 0.852, 0.2698, 0.7137], ["Be", 0.129, 0.7494, 0.7358], ["O", 0.8349, 0.7013, 0.6594], ["N", 0.5342, 0.5921, 0.725], ["Be", 0.977, 0.9272, 0.5705], ["O", 0.485, 0.9141, 0.8267], ["O", 0.9743, 0.8065, 0.5571], ["O", 0.1159, 0.4127, 0.7188], ["O", 0.6765, 0.2759, 0.8006], ["Be", 0.5579, 0.9061, 0.873], ["Be", 0.2758, 0.3577, 0.8131], ["Be", 0.2417, 0.9249, 0.744], ["O", 0.7912, 0.2013, 0.5552], ["O", 0.9122, 0.5373, 0.766], ["O", 0.6321, 0.8658, 0.7736], ["Be", 0.1084, 0.0187, 0.8741], ["Be", 0.4519, 0.1938, 0.8409], ["Be", 0.6729, 0.9515, 0.8099], ["O", 0.5252, 0.8554, 0.6979], ["O", 0.9347, 0.8085, 0.7959], ["O", 0.7535, 0.7539, 0.5734], ["Be", 0.9846, 0.908, 0.7016], ["N", 0.2533, 0.7213, 0.6627], ["N", 0.9762, 0.2339, 0.7033], ["O", 0.0999, 0.1556, 0.8134], ["O", 0.6345, 0.4932, 0.9473], ["N", 0.7038, 0.0751, 0.8019], ["Be", 0.2378, 0.3505, 0.8958], ["O", 0.7808, 0.3105, 0.9791], ["Be", 0.5811, 0.0969, 0.9077], ["O", 0.7349, 0.2466, 0.6489], ["Be", 0.2415, 0.5924, 0.9263], ["O", 0.1811, 0.794, 0.5667], ["Be", 0.0866, 0.5356, 0.6985], ["N", 0.2686, 0.4663, 0.9221], ["Be", 0.2021, 0.1922, 0.6484], ["Be", 0.0162, 0.2735, 0.9259], ["O", 0.6471, 0.4923, 0.7976], ["O", 0.1148, 0.6929, 0.8695], ["Be", 0.9389, 0.4868, 0.9228], ["Be", 0.1826, 0.4813, 0.6077], ["N", 0.8993, 0.8531, 0.8723], ["O", 0.7661, 0.2019, 0.7373], ["Be", 0.3496, 0.2255, 0.7889], ["Be", 0.7875, 0.9715, 0.6995], ["O", 0.2015, 0.1846, 0.5325], ["Be", 0.0506, 0.5916, 0.8686], ["Be", 0.0309, 0.1367, 0.5907], ["Be", 0.6386, 0.293, 0.6327], ["O", 0.425, 0.6345, 0.6117], ["Be", 0.2493, 0.6212, 0.695], ["O", 0.0798, 0.9482, 0.8296], ["Be", 0.1345, 0.0045, 0.6607], ["Be", 0.1389, 0.2555, 0.5651], ["Be", 0.4305, 0.5214, 0.7165], ["Be", 0.7739, 0.9231, 0.8863], ["Be", 0.4066, 0.8423, 0.8525], ["Be", 0.2718, 0.7703, 0.9412], ["O", 0.2563, 0.5464, 0.5766], ["Be", 0.6011, 0.4946, 0.75], ["N", 0.8364, 0.0544, 0.8808], ["Be", 0.8976, 0.2187, 0.5754], ["O", 0.0142, 0.7844, 0.9423], ["Be", 0.1044, 0.0416, 0.79], ["Be", 0.9145, 0.3101, 0.8105], ["Be", 0.9847, 0.1499, 0.7905], ["Be", 0.7726, 0.1936, 0.7869], ["Be", 0.1177, 0.4209, 0.8249], ["O", 0.3945, 0.8418, 0.6326], ["Be", 0.3049, 0.544, 0.8238], ["Be", 0.2512, 0.927, 0.8835], ["O", 0.0136, 0.0643, 0.7582], ["O", 0.8704, 0.8982, 0.7199], ["O", 0.2991, 0.6839, 0.8987], ["O", 0.5779, 0.2979, 0.9699], ["O", 0.0685, 0.8179, 0.705], ["O", 0.0077, 0.2576, 0.5578], ["Be", 0.6835, 0.2417, 0.9664], ["O", 0.2074, 0.8706, 0.9245], ["Be", 0.6144, 0.6048, 0.6831], ["O", 0.1818, 0.9016, 0.6389], ["Be", 0.4272, 0.9579, 0.941], ["N", 0.7852, 0.7104, 0.7532], ["Be", 0.6715, 0.7557, 0.6126], ["O", 0.5728, 0.1745, 0.7421], ["N", 0.5744, 0.5606, 0.5501], ["N", 0.2824, 0.8444, 0.8426], ["N", 0.2267, 0.4727, 0.794], ["O", 0.6287, 0.1373, 0.5155], ["Be", 0.5906, 0.9583, 0.5888], ["O", 0.4893, 0.9951, 0.5649], ["O", 0.9639, 0.1941, 0.9597], ["Be", 0.9836, 0.4672, 0.7908], ["Be", 0.9282, 0.4743, 0.6437], ["O", 0.3448, 0.0468, 0.9452], ["O", 0.3851, 0.1561, 0.7086], ["Be", 0.7761, 0.9833, 0.6118], ["Be", 0.4185, 0.6749, 0.897], ["Be", 0.5523, 0.4, 0.9444], ["Be", 0.6341, 0.1722, 0.8251], ["Be", 0.4721, 0.1137, 0.7405], ["N", 0.0534, 0.0278, 0.56], ["O", 0.3178, 0.9273, 0.7053], ["O", 0.6089, 0.7265, 0.9515], ["O", 0.2767, 0.6582, 0.81], ["O", 0.8396, 0.3912, 0.714], ["O", 0.5251, 0.9826, 0.9114], ["Be", 0.2149, 0.8989, 0.5886], ["O", 0.3379, 0.5976, 0.7311], ["O", 0.8297, 0.255, 0.9], ["O", 0.1463, 0.1723, 0.6055], ["Be", 0.7944, 0.666, 0.7042], ["Be", 0.1902, 0.0855, 0.5646], ["Be", 0.7962, 0.3676, 0.8791], ["O", 0.0288, 0.2088, 0.8856], ["O", 0.7321, 0.5569, 0.6943], ["Be", 0.7841, 0.62, 0.8881], ["Be", 0.6498, 0.457, 0.566], ["Be", 0.6783, 0.103, 0.7437], ["Be", 0.7628, 0.6022, 0.6401], ["N", 0.2499, 0.2975, 0.6696], ["Be", 0.5272, 0.8137, 0.7941], ["Be", 0.4422, 0.6717, 0.7404], ["O", 0.8704, 0.9267, 0.5946], ["N", 0.6217, 0.385, 0.7223], ["Be", 0.6476, 0.2742, 0.7469], ["O", 0.8051, 0.0342, 0.6561], ["Be", 0.9045, 0.7818, 0.9167], ["Be", 0.0401, 0.0915, 0.9491], ["O", 0.3909, 0.4252, 0.6189], ["Be", 0.1368, 0.2646, 0.7948], ["Be", 0.5853, 0.6073, 0.9286], ["Be", 0.3284, 0.0528, 0.6806], ["N", 0.2316, 0.056, 0.8715], ["Be", 0.0663, 0.761, 0.5841], ["Be", 0.29, 0.8505, 0.662], ["Be", 0.307, 0.7705, 0.7932], ["Be", 0.9292, 0.9724, 0.893], ["O", 0.3996, 0.3101, 0.8232], ["Be", 0.0064, 0.1075, 0.711], ["O", 0.605, 0.8606, 0.6177], ["Be", 0.8489, 0.4759, 0.5699], ["Be", 0.8052, 0.1579, 0.6412], ["O", 0.7532, 0.8891, 0.9369], ["Be", 0.6796, 0.7497, 0.7741], ["O", 0.4131, 0.4089, 0.7018], ["N", 0.3932, 0.1162, 0.8075], ["O", 0.7558, 0.4342, 0.543], ["Be", 0.2632, 0.4378, 0.5529], ["Be", 0.8736, 0.2925, 0.949], ["Be", 0.8457, 0.627, 0.7835], ["N", 0.5596, 0.1823, 0.8676], ["Be", 0.5199, 0.3507, 0.6973], ["Be", 0.7757, 0.1406, 0.9099], ["N", 0.3605, 0.4037, 0.5245], ["Be", 0.7293, 0.435, 0.7055], ["N", 0.4914, 0.7763, 0.8817], ["Be", 0.9284, 0.0482, 0.6448], ["N", 0.6501, 0.6073, 0.8779], ["N", 0.8828, 0.1872, 0.8164], ["O", 0.85, 0.6371, 0.8367], ["N", 0.0557, 0.7062, 0.6291], ["Be", 0.8081, 0.084, 0.832], ["N", 0.9256, 0.162, 0.6204], ["Be", 0.8804, 0.5065, 0.8499], ["Be", 0.5433, 0.6147, 0.5996], ["Be", 0.7212, 0.7706, 0.9404], ["O", 0.4212, 0.7819, 0.7658], ["O", 0.4069, 0.0716, 0.6391], ["Be", 0.9796, 0.8789, 0.8309], ["O", 0.5129, 0.2736, 0.6529], ["Be", 0.1264, 0.2123, 0.8578], ["O", 0.2922, 0.2461, 0.9162], ["Be", 0.4298, 0.8888, 0.7256], ["N", 0.1861, 0.5202, 0.6572], ["O", 0.6685, 0.3788, 0.8727], ["O", 0.9872, 0.3707, 0.6287], ["N", 0.0374, 0.9958, 0.9163], ["O", 0.6755, 0.9023, 0.8562], ["Be", 0.9537, 0.6604, 0.6559], ["Be", 0.3599, 0.724, 0.6314], ["Be", 0.5102, 0.7873, 0.9334], ["Be", 0.191, 0.8945, 0.8104], ["Be", 0.5727, 0.3031, 0.8839], ["N", 0.4724, 0.3739, 0.9045], ["Be", 0.2896, 0.1217, 0.9112], ["Be", 0.232, 0.7213, 0.8575], ["Be", 0.2842, 0.2391, 0.7146], ["O", 0.6885, 0.0279, 0.5844], ["Be", 0.4543, 0.0086, 0.7978], ["O", 0.813, 0.7033, 0.9235], ["O", 0.5972, 0.7046, 0.8099], ["Be", 0.6309, 0.586, 0.8264], ["O", 0.2054, 0.8181, 0.7663], ["O", 0.0144, 0.5793, 0.9153], ["O", 0.8365, 0.3961, 0.8283], ["Be", 0.3811, 0.3158, 0.936], ["O", 0.1479, 0.6271, 0.7324], ["O", 0.9701, 0.377, 0.9399], ["Be", 0.1719, 0.3974, 0.6748], ["O", 0.2132, 0.0897, 0.6755], ["O", 0.3938, 0.5096, 0.8523], ["Be", 0.0865, 0.8844, 0.93], ["O", 0.2237, 0.003, 0.7823], ["Be", 0.5953, 0.9253, 0.7292], ["Be", 0.2821, 0.0644, 0.823], ["Be", 0.9701, 0.2611, 0.6516], ["Be", 0.1216, 0.794, 0.6584], ["Be", 0.2039, 0.3949, 0.7538], ["N", 0.6797, 0.1271, 0.9429], ["O", 0.9666, 0.4689, 0.5537], ["N", 0.2484, 0.2752, 0.7646], ["O", 0.4618, 0.5902, 0.9264], ["Be", 0.9101, 0.1797, 0.8705], ["O", 0.2755, 0.9999, 0.5751], ["N", 0.9678, 0.5494, 0.6823], ["Be", 0.6893, 0.4896, 0.8986], ["O", 0.1612, 0.3821, 0.5756], ["N", 0.1836, 0.3253, 0.849], ["O", 0.3817, 0.3445, 0.9853], ["N", 0.4053, 0.8318, 0.9603], ["O", 0.8319, 0.5152, 0.6157], ["Be", 0.4346, 0.3976, 0.8549], ["N", 0.1827, 0.6716, 0.9608], ["Be", 0.0297, 0.3253, 0.7325], ["Be", 0.4457, 0.1705, 0.6624], ["O", 0.681, 0.0021, 0.7167], ["O", 0.4804, 0.9906, 0.7502], ["Be", 0.5107, 0.85, 0.6495], ["Be", 0.1634, 0.6445, 0.6389], ["Be", 0.9001, 0.4977, 0.7189], ["Be", 0.6984, 0.3893, 0.8192], ["O", 0.0186, 0.5026, 0.8376], ["O", 0.6009, 0.3737, 0.5973], ["O", 0.1207, 0.11, 0.9863]]}, "definitions": "The barrier for holes is the channel's valence edge less the insulator's, and that for electrons is the insulator's conduction edge less the channel's. By our own rule, the glass's valence edge passes over one filled level for every 20 anions, which in oxides usually puts it 0.2 to 0.7 eV under the highest, and with nitrogen can put it further. Its conduction edge passes over up to as many empty levels that are spread over fewer than ten atoms.", "notes_on_the_results": {"caveats": ["The channel has next to no gap in this calculation, and any that the real one has would lower the barrier for electrons."]}, "run_times": ["r²SCAN and HSE06 on the channel's crystal in our DFT code (8 atoms): 296 s on 16 vCPUs (Intel Xeon).", "melt, quench and vibrations of the glass with PET-MAD, 6 runs (161 atoms): 1,662 to 3,516 s each on 4 vCPUs (AMD EPYC, Intel Xeon).", "r²SCAN relaxation of the glass in our DFT code, 6 runs (161 atoms): 75 to 212 s each on 16 vCPUs (AMD EPYC).", "levels of the glass in our DFT code, once with HSE06 and twice with dielectric-dependent PBE0, 6 runs (161 atoms): 147 to 275 s each on 16 vCPUs (AMD EPYC).", "melt and quench of the insulator on the channel with PET-MAD, 10 runs (340 atoms): 955 to 3,352 s each on 16 vCPUs (AMD EPYC, Intel Xeon).", "r²SCAN relaxation of the stack in our DFT code, 10 runs (340 atoms): 241 to 837 s each on 16 vCPUs (AMD EPYC, Intel Xeon)."]}